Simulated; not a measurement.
{"formula": "Ca5Bi2Sb2", "space_group": "Cmce", "property": "Mössbauer parameters", "of": {"nucleus": "121Sb"}, "method": {"name": "r²SCAN+rVV10", "program": "dft", "known_error": "In our tests its isomer shifts missed 16 measured ones by 0.5 mm/s on average, and its quadrupole couplings missed 83 measured ones of various elements, three of them Sb's, by 10% in the median."}, "notes": ["The parameters are for atoms at rest. Velocities are for the γ ray of 37.13 keV. The coupling is eQVzz, for the ground level's tabulated quadrupole moment Q of −543 mb (Stone, IAEA, INDC(NDS)-0833, 2021).", "The isomer shift is against InSb, from the density at the nucleus by a straight line that is fitted to the measured shifts of 16 sites. In our tests that line put InSb itself at +0.47 mm/s, and not at zero. How well it ranks similar crystals hasn't been tested.", "Spin–orbit coupling is left out, which can move the gradients at and beside Bi and Sb. In our tests it moved some heavy elements' by next to nothing, and Bi's in Bi₂Se₃ by over half."], "structure": {"cell": {"a": 16.3, "b": 8.271, "c": 8.281}, "sites": [["Ca", "4a", 0, 0, 0], ["Ca", "16g", 0.1436, 0.1679, 0.334], ["Bi", "8d", 0.2003, 0, 0], ["Sb", "8f", 0, 0.1235, 0.6239]], "relaxed_in": "r²SCAN+rVV10", "starting_structure": "a calculated one from the Alexandria database"}, "values": {"sites": {"Sb": {"isomer_shift_mm_per_s": 0.69, "quadrupole_coupling_mm_per_s": -19.34, "Vzz_1e21_V_per_m2": 44.1, "asymmetry": 0.07, "Vzz_axis": "towards a neighbouring Sb"}}}, "ground_state": {"method": "r²SCAN+rVV10", "program": "dft", "energy_above_hull_meV_per_atom": 13, "magnetic_order": "none"}, "notes_on_the_results": {"notes": ["By Löwdin's projections, Sb's valence shell holds 1.60 s and 3.97 p electrons, of which the p orbital along the axis of Vzz holds 0.98 electrons, and the two across it 1.49 each on average. These counts move charge from anions to cations, so they compare only between sites with like neighbours, and to about 0.03 electron. In our tests such counts followed large changes of a gradient, but not always those of about 10%. In a few test crystals an s electron was worth about −19 mm/s of shift, and a p electron +1.", "The remaining notes are on the crystal's structure and ground state.", "Spin–orbit coupling takes the ground state's density of states at the Fermi level from 0.22 to 0.30 per eV per atom."]}, "run_times": {"this_property": ["r²SCAN+rVV10 single point with electric field gradients, 2 runs (18 atoms): 17 s (180 k-points) and 40 s (320 k-points) on 16 vCPUs (AMD EPYC).", "r²SCAN+rVV10 single point (18 atoms, 180 k-points): 34 s on 16 vCPUs (AMD EPYC).", "Together these used 24 vCPU-minutes."]}}